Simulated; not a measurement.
{"material": "amorphous Hf₉₃Mg₇ oxynitride with 23% N", "family": "amorphous high-κ oxides", "design": {"base": "Hf", "second": "Mg", "second_percent": 7, "third": null, "third_percent": 0, "fourth": null, "fourth_percent": 0, "nitrogen": 23}, "nominal_atomic_percent": {"Hf": 34.05, "Mg": 2.56, "N": 14.58, "O": 48.8}, "method": "One cell of this glass, which learned potentials quenched from the melt and DFT then relaxed. One cell's values scatter about the glass's. Springs kept the hot anions from pairing. So fast a quench leaves more disorder than a real glass has, and the composition may really crystallise or unmix. VASP then calculated the cells in r²SCAN+rVV10 at one k-point, without spin. A cell counts as relaxed if no force is over 0.15 eV/Å. A learned potential proposes how the ions follow a strain or a field, and directions in which it slides are pinned. That can leave one cell's modulus a fifth too high. The moduli are Voigt's averages, an upper bound. Neighbours are counted within 1.32 times the cation's usual distance to its three nearest anions, and their means are over the cations. The mean bond length averages each kind of bond's median. The formation energy is from the elements' crystals and molecules, whose runs had their own cutoff and k-meshes, with no correction. The electrons' responses are plain r²SCAN's. The spectrum is of independent electrons on a finer mesh, with the empty bands raised by HSE06's shift. Tauc's line is fitted where α is 30,000 to 200,000 per cm, and no gap is given where it ends well below the cells' lowest transitions. The index is at 633 nm, from ε∞ in a finite field, with that spectrum's dispersion.", "check_against_measurements": {"summary": "Against measurements on dense films and bulk glasses of oxides and oxynitrides, this method's mean error, and its root-mean-square error in a change, were: density 1% low and 5% (45 cases); Young's modulus 18% low and 21% (29 cases); index 1% high and 3% (34 cases); dielectric constant κ 3% low and 37% (76 cases); Tauc gap 13% low and 23% (31 cases, and 1 with no value). Over amorphous materials of all sorts, they were 1% high and 2% for 50 bond lengths, and 1% high and 13% for 53 coordination numbers. No formation energy or thermal conductivity was compared.", "properties": {"density": {"bar": "met", "least_change_taken_as_resolved": "12%"}, "Young's modulus": {"bar": "missed, with an error in a change of 21% (23% among films), against a bar of 11% and 64% for predicting no change", "least_change_taken_as_resolved": "26%"}, "refractive index": {"bar": "missed, with an error in a change of 4.1% among films, against a bar of 3.5% and 19% for predicting no change", "least_change_taken_as_resolved": "7%"}, "dielectric constant κ": {"bar": "missed, with an error in a change of 37% (45% among films), against a bar of 15% and 90% for predicting no change", "least_change_taken_as_resolved": "57%"}, "Tauc gap": {"bar": "missed, with an error in a change of 23%, against a bar of 9% and 39% for predicting no change", "least_change_taken_as_resolved": "26%"}, "mean bond length": {"bar": "missed, with an error in a change of 2.7% among films, against a bar of 2% and 22% for predicting no change", "least_change_taken_as_resolved": "4%"}, "mean coordination number": {"bar": "missed, with an error in a change of 13% (15% among films), against a bar of 10% and 69% for predicting no change", "least_change_taken_as_resolved": "17%"}}}, "atoms_in_the_cell": {"Hf": 32, "Mg": 3, "N": 14, "O": 46}, "density_g_per_cm3": 9.621, "youngs_modulus_gpa": 138.005, "mean_coordination": 5.943, "mean_bond_length_angstrom": 2.117, "formation_energy_ev_per_atom": -3.169, "bulk_modulus_gpa": 116.347, "shear_modulus_gpa": 52.985, "failures": [], "structure_from_the_learned_potential": {"cubic_cell_side_angstrom": 10.52, "positions_angstrom": {"Hf": [[2.299, 9.264, 10.151], [2.689, 5.772, 9.479], [7.084, 8.555, 3.624], [10.109, 1.196, 0.053], [8.364, 8.869, 0.149], [4.557, 7.44, 5.998], [4.691, 4.281, 3.971], [9.778, 0.565, 7.133], [10.367, 4.087, 8.024], [10.026, 2.995, 4.705], [1.395, 4.41, 2.426], [6.666, 6.209, 1.502], [5.001, 1.082, 4.249], [3.617, 6.845, 2.565], [10.428, 9.11, 2.733], [8.302, 0.853, 3.38], [4.0, 4.062, 7.283], [7.163, 2.415, 6.391], [5.265, 0.079, 1.298], [7.309, 1.186, 9.504], [5.536, 8.389, 9.267], [0.13, 7.606, 7.737], [2.574, 2.135, 9.553], [6.712, 5.512, 8.971], [4.984, 3.337, 0.908], [1.621, 6.354, 5.138], [2.32, 1.334, 2.307], [4.607, 0.319, 7.368], [0.197, 6.706, 0.368], [2.096, 9.584, 4.999], [9.405, 6.219, 3.287], [7.395, 5.651, 6.046]], "Mg": [[7.425, 8.844, 6.744], [8.564, 3.796, 1.424], [2.207, 1.929, 6.022]], "N": [[6.438, 0.028, 3.081], [8.561, 7.707, 1.94], [6.96, 7.18, 10.158], [9.161, 10.51, 9.343], [3.573, 0.369, 5.547], [8.811, 1.354, 5.371], [1.176, 10.487, 3.403], [10.188, 5.187, 1.629], [1.73, 7.581, 9.13], [4.897, 5.175, 2.03], [3.319, 7.847, 4.429], [0.538, 7.479, 3.728], [2.816, 5.321, 3.661], [6.597, 9.851, 10.516]], "O": [[4.261, 8.715, 7.553], [6.161, 2.847, 4.497], [0.84, 8.587, 0.975], [0.195, 4.91, 4.268], [9.351, 9.08, 7.003], [4.176, 2.572, 2.825], [0.263, 5.836, 6.812], [4.105, 8.816, 0.319], [9.187, 10.515, 1.569], [6.117, 0.752, 5.933], [3.673, 3.331, 5.489], [6.079, 4.309, 7.226], [5.627, 5.79, 5.031], [4.02, 3.782, 9.748], [2.164, 4.232, 8.254], [5.947, 1.862, 8.206], [3.808, 0.01, 2.777], [8.168, 7.002, 4.816], [2.288, 6.094, 0.998], [3.026, 0.131, 8.909], [5.608, 7.693, 2.469], [6.719, 4.468, 0.195], [0.578, 2.213, 9.034], [6.428, 9.837, 8.087], [9.189, 2.566, 2.839], [6.613, 7.053, 7.392], [8.673, 2.511, 10.492], [8.469, 5.14, 8.039], [9.531, 7.643, 9.518], [1.368, 2.678, 3.62], [0.45, 5.256, 9.544], [3.31, 5.885, 6.556], [4.626, 6.261, 9.071], [8.422, 4.02, 5.564], [8.824, 9.54, 4.009], [8.569, 2.192, 7.868], [3.405, 2.124, 7.661], [7.723, 5.086, 2.728], [6.101, 8.624, 5.304], [1.921, 3.07, 1.012], [1.024, 0.313, 6.37], [6.349, 1.837, 0.81], [3.901, 1.462, 0.537], [1.524, 0.554, 0.496], [0.512, 2.966, 6.443], [1.422, 8.129, 6.304]]}}, "structure_relaxed_by_dft": {"cubic_cell_side_angstrom": 10.505, "positions_angstrom": {"Hf": [[2.28, 9.254, 10.141], [2.675, 5.768, 9.436], [7.062, 8.542, 3.625], [10.077, 1.208, 0.076], [8.358, 8.858, 0.149], [4.562, 7.411, 6.013], [4.709, 4.279, 3.955], [9.774, 0.571, 7.134], [10.35, 4.055, 8.007], [10.021, 2.992, 4.687], [1.417, 4.412, 2.419], [6.668, 6.199, 1.509], [4.987, 1.084, 4.247], [3.611, 6.851, 2.561], [10.409, 9.108, 2.741], [8.272, 0.862, 3.359], [4.004, 4.021, 7.29], [7.154, 2.426, 6.37], [5.252, 0.073, 1.298], [7.281, 1.178, 9.476], [5.521, 8.377, 9.26], [0.107, 7.574, 7.722], [2.56, 2.136, 9.536], [6.696, 5.506, 8.969], [4.971, 3.332, 0.888], [1.62, 6.329, 5.15], [2.331, 1.339, 2.294], [4.587, 0.317, 7.358], [0.196, 6.683, 0.373], [2.092, 9.547, 4.991], [9.384, 6.202, 3.306], [7.399, 5.649, 6.058]], "Mg": [[7.408, 8.839, 6.743], [8.551, 3.798, 1.428], [2.21, 1.918, 5.993]], "N": [[6.418, 0.023, 3.08], [8.522, 7.682, 1.966], [6.956, 7.171, 10.151], [9.148, 10.504, 9.331], [3.568, 0.346, 5.538], [8.803, 1.36, 5.356], [1.172, 10.487, 3.399], [10.17, 5.175, 1.628], [1.725, 7.574, 9.103], [4.882, 5.17, 2.011], [3.328, 7.822, 4.446], [0.545, 7.473, 3.731], [2.836, 5.319, 3.668], [6.579, 9.831, 10.493]], "O": [[4.269, 8.708, 7.557], [6.195, 2.844, 4.468], [0.78, 8.602, 0.944], [0.221, 4.905, 4.252], [9.335, 9.074, 6.993], [4.197, 2.564, 2.814], [0.263, 5.802, 6.794], [4.081, 8.788, 0.329], [9.153, 10.496, 1.562], [6.091, 0.774, 5.929], [3.707, 3.301, 5.474], [6.074, 4.304, 7.202], [5.622, 5.785, 5.031], [4.049, 3.771, 9.684], [2.146, 4.181, 8.264], [5.923, 1.884, 8.188], [3.794, 0.005, 2.778], [8.161, 7.002, 4.827], [2.273, 6.101, 0.995], [3.022, 0.127, 8.906], [5.594, 7.686, 2.468], [6.717, 4.469, 0.208], [0.559, 2.203, 9.019], [6.436, 9.859, 8.085], [9.212, 2.555, 2.815], [6.592, 7.054, 7.389], [8.648, 2.522, 10.465], [8.454, 5.156, 8.017], [9.51, 7.626, 9.504], [1.389, 2.679, 3.599], [0.428, 5.258, 9.509], [3.3, 5.849, 6.589], [4.626, 6.259, 9.065], [8.444, 4.029, 5.553], [8.795, 9.546, 4.0], [8.557, 2.206, 7.849], [3.38, 2.1, 7.638], [7.706, 5.063, 2.761], [6.08, 8.621, 5.309], [1.975, 3.102, 0.988], [1.03, 0.299, 6.372], [6.342, 1.828, 0.816], [3.898, 1.464, 0.528], [1.52, 0.58, 0.491], [0.524, 2.944, 6.423], [1.416, 8.102, 6.308]]}}, "run_times": ["melt and quench on the learned potential PET-MAD-S 1.6 (with VASP's single points, to correct its pressure), 6 runs (95 to 98 atoms): 5,753 to 8,447 s each on 4 vCPUs (AMD EPYC).", "r²SCAN+rVV10 relaxation in VASP, 6 runs (95 to 98 atoms): 296 to 729 s each on 16 vCPUs (AMD EPYC).", "r²SCAN response to a field in VASP, 4 runs (96 to 98 atoms): 1,093 to 2,179 s each on 16 vCPUs (AMD EPYC).", "r²SCAN+rVV10 force constants in VASP, 4 runs (96 to 98 atoms): 425 to 763 s each on 16 vCPUs (AMD EPYC, Intel Xeon).", "r²SCAN+rVV10 elastic constants in VASP, 5 runs (95 to 98 atoms): 997 to 2,513 s each on 16 vCPUs (AMD EPYC).", "HSE06 levels in VASP, 4 runs (96 to 98 atoms): 196 to 354 s each on 16 vCPUs (AMD EPYC, Intel Xeon).", "r²SCAN optical spectrum in VASP, 4 runs (96 to 98 atoms): 511 to 780 s each on 16 vCPUs (AMD EPYC).", "r²SCAN+rVV10 elastic constants in VASP, with no result: 1,072 s on 16 vCPUs (AMD EPYC)."]}